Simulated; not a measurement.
{"property": "binding of a point defect to a dislocation", "host": "ZnO", "host_structure": "wurtzite", "dislocation": "threading screw (c-type) dislocation", "burgers_vector": "[0001], 5.21 Å long", "line": "[0001]", "form": "a bonding from a further search", "defect": "Mg in place of Zn", "series": ["Substitutes for Zn, and its vacancy, at the threading screw (c-type) dislocation in ZnO, by defect", "Mg in place of Zn at the dislocations of ZnO, by dislocation"], "definition": "The defect's energy in the perfect crystal less that at its best place found at the core, each over the same cell without it, so that a positive value means attraction. The defect is defined by the atoms added and removed, and may take any shape. The main value has the Fermi level at the middle of each method's own gap, and on each side the charge that HSE06 makes stable there, among those found. The cores' own bands keep their filling.", "cell": "A periodic cell of 672 atoms, 10.4 Å long along the line, has two straight dislocations of opposite sign. Each lies 19 Å from the nearest other, and the cell was strained to cancel its mean stress, except along the line. One dislocation takes the defect.", "method": "Plane-wave PAW DFT in our DFT code, at 0 K, with no vibrations or spin–orbit coupling. Every run has a cutoff of 330 eV (the middle of its fade, and below the program's default for many elements) and Gaussian smearing of 0.01 eV. r²SCAN relaxed the structures, at its own lattice. The values in HSE06 and a dielectric-dependent r²SCAN hybrid (23.0% exact exchange, which is 1/ε∞ in r²SCAN) are single points on those. Each supercell's energy follows our DFT code's search for lower electronic states, magnetic ones included. The reference is a perfect supercell of 672 atoms with the same length along the line. Forces are under 0.02 eV/Å, at the k-point (¼, ¼, ¼). Charged cells have Kumagai and Oba's correction, with r²SCAN's static permittivity (a mean of 9.1), and the two cells are aligned by the potential at the atoms farthest from the cores. A charge counts only where our own test finds its carriers bound to the defect, and not spread through the cell or along a core. A carrier that only a hybrid's own relaxation would trap is missed.", "search": "At the core the learned potential PET-MAD made 62 relaxations, from unlike sites and from random leaps. At each charge of the main search another learned potential relaxed 42 starts. DFT relaxed 19 structures: the lowest of those and some sites picked for their strain or bonding, and at other charges its own lowest and some with a bond opened. The perfect crystal was searched likewise, with 3 in DFT.", "known_errors": "This kind of calculation missed its small check against measurements. In Si, r²SCAN binds neutral O 44% and neutral B 90% more strongly than measured, and neutral Au 53% more weakly, though measurements average over sites. A weaker check of sites, mostly against images of nitride alloys, passed with 9 of 10: in eight cases in GaN, AlN and diamond (four from one experiment) r²SCAN puts the solute on the observed side of the core, as its size alone would, and in GaN it picks the dislocation that gathers more Al, but not the one that gathers more Mg. Binding energies in other hosts, and the charge levels, are unchecked. In 15 repeats, a cell with 1.8 times the atoms changed r²SCAN's binding by 0.025 eV (3%) on average, and by up to 0.08 eV (20%) for a charged dopant in GaAs. In 5, a longer line changed it by 0.016 eV (1%) on average. In 29 random cases, two searches from different seeds, one twice as wide and neither with exchanges of atoms, gave main values within 0.05 eV in 25. For a vacancy and an interstitial in SiC they differed by 0.6 and 0.7 eV (19 and 66%). In 6 cases the energy at some charge differed by over 0.1 eV, so the other charges and the levels are less sure. On 67 bindings in 14 semiconductors, r²SCAN in VASP differed by 0.024 eV (2%) on average, and at most by 0.18 eV (43%), for Cu in InP. That leaves out five in which VASP ended in another spin state, and those in which it gave no value. In 58 tests of r²SCAN, PBEsol and RPBE on small cells, these settings gave forces within 0.5% of those at 600 eV with the default cores.", "charge": {"at_the_core": 0, "in_the_perfect_crystal": 0}, "binding_energy_eV": {"r²SCAN": 0.24, "HSE06": 0.21, "dielectric-dependent r²SCAN hybrid": 0.21}, "agreement": "All find attraction. They span 0.03 eV, or 14% of their mean size.", "by_charge": {"+2": {"r²SCAN at the core": "4 O at 1.95–2.04 Å, 0.0 μB, but not stable while the clean core is neutral, so the core itself may hold these carriers", "r²SCAN in the perfect crystal": "leaves holes in a band"}, "+1": {"r²SCAN at the core": "4 O at 2.00–2.02 Å, 1.0 μB, but not stable while the clean core is neutral, so the core itself may hold these carriers", "r²SCAN in the perfect crystal": "not calculated"}, "0": {"r²SCAN at the core": "5 O at 2.07–2.38 Å, 0.0 μB", "r²SCAN in the perfect crystal": "4 O at 1.96–1.97 Å, 0.0 μB", "binding_eV": {"r²SCAN": 0.24, "HSE06": 0.21}}, "−2": {"r²SCAN at the core": "leaves electrons in a band", "r²SCAN in the perfect crystal": "leaves electrons in a band"}}, "charge_levels": {"about": "Transitions between the charges that count, in eV above the perfect crystal's valence edge, so with no shallow, hydrogen-like ones. HSE06 has only the charges that r²SCAN makes stable, or nearly so, in or near its gap, at the core or in the crystal. The core's are given only within the window in which the clean core stays neutral, as judged by the clean array's bands and by opening or forming a bond to trap two carriers, with like trials of one. Here it's narrowed by a deeper trap, which separate runs found by relaxing a guest's charged form without the guest.", "r²SCAN": {"crystal's_gap": 1.26, "in_the_perfect_crystal": "none found", "window": [0.1, 1.17], "at_the_core": "none found", "binding_eV_with_the_Fermi_level_at_the_window's_ends": [0.24, 0.24]}, "HSE06": {"crystal's_gap": 2.54, "in_the_perfect_crystal": "none found", "window": [0.81, 2.42], "at_the_core": "none found", "binding_eV_with_the_Fermi_level_at_the_window's_ends": [0.21, 0.21]}}, "by_place": {"about": "r²SCAN's binding at each unlike place that it relaxed, with the charge 0 there and in the perfect crystal. It leaves out 1 where the defect didn't hold that charge or the other dislocation changed, which may be lower.", "columns": ["x from the core's middle (Å)", "y", "the clean site's volume (% over the crystal's)", "nearest atoms", "binding (eV)"], "rows": [[1.0, -1.7, 7.7, "5 O at 2.07–2.38 Å", 0.24], [9.7, 10.3, 0.0, "4 O at 1.96–1.97 Å", 0.0, "between the dislocations"], [1.6, -3.7, -0.7, "4 O at 1.96–2.00 Å", -0.01], [3.0, -1.0, -0.6, "4 O at 2.00 Å", -0.06], [1.6, 2.0, -0.6, "4 O at 1.94–2.05 Å", -0.16], [-1.9, 2.1, -9.1, "4 O at 1.92–1.94 Å", -0.18], [0.0, -1.0, 8.8, "4 O at 1.95–2.25 Å", -0.34]]}, "structures_in_r²SCAN": {"about": "Of the main states. Atoms are given in Å from the guest, with z along the line, and at the core y normal to {1-100}. The crystal's nearest neighbours are 1.97 Å apart. A Löwdin charge depends on its basis, and suits only a comparison of the two places.", "clean_core": {"period_ang": 10.42, "in_10.42_ang_of_line": {"rings_of_3_4_5_or_7_atoms": {"4": 4}, "atoms_without_their_four_usual_neighbours": {"O bonded to 3 Zn": 2, "Zn bonded to 3 O": 2}}, "shortest_and_longest_bonds_ang": {"Zn–O": [1.87, 2.15]}, "least_and_greatest_bond_angle_deg": [79, 162]}, "at_the_core": {"ang_from_the_core's_middle": 2.0, "clean_site's_Voronoi_volume_percent_over_the_crystal's": 7.7, "clean_site's_neighbours": {"O": 4}, "electron's_potential_energy_at_the_clean_site_over_the_far_atoms'_eV": -0.58, "nearest_atoms": "5 O at 2.07–2.38 Å", "ang_off_its_site": 0.22, "host_atoms_that_moved_over_0.3_bonds": 0, "Lowdin_charge_e": 1.57, "moment_added_to_the_cell_muB": 0.0, "atoms": ["Mg 0.00 0.00 0.00", "O 0.52 -1.85 -0.77", "O 1.94 0.85 -0.11", "O 0.55 -0.01 2.06", "O -1.07 0.61 -1.79", "O -2.28 -0.20 0.66", "Zn 2.04 0.73 -2.10", "Zn -2.78 -0.22 -1.28", "Zn 0.55 -1.99 2.34", "Zn -1.10 -2.95 -0.55", "O -1.18 3.01 -0.43", "Zn -0.51 1.10 3.10", "O -0.92 -2.96 1.43", "O 0.87 -0.30 -3.32", "Zn 2.20 2.53 0.98", "Zn 0.57 -2.12 -2.73"]}, "in_the_perfect_crystal": {"nearest_atoms": "4 O at 1.96–1.97 Å", "ang_off_its_site": 0.01, "host_atoms_that_moved_over_0.3_bonds": 0, "Lowdin_charge_e": 1.57, "moment_added_to_the_cell_muB": 0.0, "relaxation_volume_from_the_cell's_pressure_ang3": 0.0, "atoms": ["Mg 0.00 0.00 0.00", "O -1.61 -0.93 -0.61", "O 0.00 1.86 -0.61", "O 1.61 -0.93 -0.61", "O 0.00 0.00 1.97", "Zn 1.63 -0.94 -2.59", "Zn 0.00 1.88 -2.59", "Zn -1.63 -0.94 -2.59", "O 0.00 0.00 -3.21", "Zn 1.61 -0.93 2.62", "Zn 0.00 1.86 2.62", "Zn -1.61 -0.93 2.62", "Zn 1.61 2.81 0.01", "Zn 3.24 -0.01 0.01", "Zn -3.24 -0.01 0.01", "Zn -1.61 2.81 0.01", "Zn -1.62 -2.80 0.01", "Zn 1.62 -2.80 0.01"]}}, "run_times": ["r²SCAN relaxation of the host alone in the dipole's cell, with a search for lower electronic states, in our DFT code (672 atoms): 1,068 s on 32 vCPUs (AMD EPYC).", "a search of a defect's sites and shapes, with the learned potential PET-MAD, 2 runs (672 atoms): 193 to 238 s each on 16 vCPUs (AMD EPYC).", "r²SCAN relaxation of the defect in the dipole's cell, with a search for lower electronic states, in our DFT code, 19 runs (672 atoms): 40 to 279 s each on one H100.", "relaxations with a learned potential, and not DFT, 7 runs (672 atoms): 3 to 25 s each on one shared H100.", "r²SCAN relaxation of the host after the guest has left, in the dipole's cell, with a search for lower electronic states, in our DFT code, 4 runs (672 atoms): 41 to 48 s each on one H100.", "HSE06 single point of the defect in the dipole's cell, with a search for lower electronic states, in our DFT code, 4 runs (672 atoms): 85 to 99 s each on one H100.", "HSE06 single point of the host alone in the dipole's cell, with a search for lower electronic states, in our DFT code (672 atoms): 81 s on one H200.", "r²SCAN relaxation of carriers that the clean core traps, in the dipole's cell, with a search for lower electronic states, in our DFT code, 2 runs (672 atoms): 901 to 4,729 s each on 32 vCPUs (AMD EPYC).", "r²SCAN relaxation of carriers that the clean core traps, in the dipole's cell, with a search for lower electronic states, in our DFT code, 7 runs (672 atoms): 38 to 135 s each on one H100.", "HSE06 single point of carriers that the clean core traps, in the dipole's cell, with a search for lower electronic states, in our DFT code (672 atoms): 85 s on one H100.", "dielectric-dependent r²SCAN hybrid single point of the defect in the dipole's cell, with a search for lower electronic states, in our DFT code (672 atoms): 120 s on one H100.", "dielectric-dependent r²SCAN hybrid single point of the host alone in the dipole's cell, with a search for lower electronic states, in our DFT code (672 atoms): 113 s on one H100.", "r²SCAN relaxation of the host alone in the perfect supercell, with a search for lower electronic states, in our DFT code (672 atoms): 620 s on 32 vCPUs (AMD EPYC).", "r²SCAN relaxation of the defect in the perfect supercell, with a search for lower electronic states, in our DFT code, 3 runs (672 atoms): 41 to 44 s each on one H100.", "HSE06 single point of the defect in the perfect supercell, with a search for lower electronic states, in our DFT code (672 atoms): 93 s on one H100.", "HSE06 single point of the host alone in the perfect supercell, with a search for lower electronic states, in our DFT code (672 atoms): 86 s on one H200.", "dielectric-dependent r²SCAN hybrid single point of the defect in the perfect supercell, with a search for lower electronic states, in our DFT code (672 atoms): 118 s on one H100.", "dielectric-dependent r²SCAN hybrid single point of the host alone in the perfect supercell, with a search for lower electronic states, in our DFT code (672 atoms): 106 s on one H200."]}